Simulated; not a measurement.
{"formula": "SrPd2Al2", "space_group": "P4/nmm", "property": "optical response and colour of a metal", "method": {"name": "r²SCAN", "program": "dft", "known_error": "In our tests on 21 metals, its reflectance near 633 nm missed the measured one by 4 percentage points in the median, but by 19 to 28 in copper, TiN and AuAl₂, and in an earlier test by 38 in VN."}, "notes": ["The spectrum is that of independent particles, without local fields or spin–orbit coupling. The free electrons' damping isn't calculated, but taken as 0.1 eV. The transitions between bands are smeared by 0.1 eV, and their lifetimes, which would smooth peaks and dips, are left out.", "A reflectance is a flat surface's at normal incidence, and the colour is that of its mirror reflection in daylight. They and ε are means over polarisations. The film is free-standing and has that mean ε, and the sunlight is AM1.5G. The sphere is far smaller than the wavelength, and a value for a range is a mean over photon energy.", "The lowest plasmon is taken as the first energy at which ε₁ rises through zero with an ε₂ under 2, or under 5 if that zero is sharp. The strongest peak of energy loss can lie far higher. Over 8 eV ε₁ often grazes zero, so the plasmon can be many eV wide, and another zero could have counted. Its energy hasn't been tested against measurement."], "structure": {"origin_choice": 2, "cell": {"a": 4.46, "c": 10.076}, "sites": [["Sr", "2c", 0.25, 0.25, 0.244], ["Pd", "2a", 0.75, 0.25, 0], ["Pd", "2c", 0.25, 0.25, 0.6274], ["Al", "2b", 0.75, 0.25, 0.5], ["Al", "2c", 0.25, 0.25, 0.8825]], "relaxed_in": "r²SCAN", "starting_structure": "a calculated one from the Alexandria database"}, "values": {"unscreened_plasma_energy_of_free_electrons_eV": 5.02, "least_unscreened_plasma_energy_over_polarisations_eV": 3.66, "polarisation_of_plasmon_and_onset": "across c", "lowest_plasmon_eV": 11.81, "interband_onset_eV": null, "reflectance_percent": {"450 nm": 60, "550 nm": 73, "633 nm": 69, "650 nm": 70}, "permittivity_at_633_nm": {"ε1": -11, "ε2": 11}, "interband_ε2": {"0.5 eV": 104, "0.75 eV": 60, "1 eV": 36, "1.25 eV": 25, "1.5 eV": 17, "2 eV": 11, "3 eV": 4.1, "5 eV": 4.1}, "plasmonic_quality_−ε1/ε2_at_633_nm": 1.0, "colour_CIELAB": {"L*": 88, "a*": -5, "b*": 9, "C*": 11}, "sunlight_absorbed_by_an_opaque_piece_percent": 26, "daylight_through_a_10_nm_film_percent": 39, "width_of_hyperbolic_range_eV": 0.0, "absorption_of_a_small_sphere_in_water_um2_per_um3": {"400 to 700 nm": 37, "700 to 1350 nm": 3.6}, "mean_interband_ε2_from_800_to_2500_nm": 44}, "ground_state": {"method": "r²SCAN", "program": "dft", "energy_above_hull_meV_per_atom": 14, "magnetic_order": "none"}, "notes_on_the_results": {"notes": ["The free electrons' plasma energy is 5.02 eV (5.6 across c and 3.7 along c). The plasmon is given for light polarised across c, where the crystal conducts best. That polarisation's ε₁ first rises through zero at 4.73 eV, but with an ε₂ of 3.6 that is too damped to count as a plasmon. With such a loss a zero counts only if its width is under a fifth of its energy, and this one's width is 3.44 eV. The lowest zero that is sharp, or has little loss, is the plasmon at 11.81 eV.", "Up to 8 eV, the mean ε₂ of the transitions between bands has local peaks of 5.4 at 3.4 eV and 4.9 at 5.4 eV. For light polarised across c, the ε₂ of the transitions between bands is already over 1 at 0.3 eV, the lowest energy that is looked at, so no onset is given. A clear window, in which it stays under 1 just above the plasmon, is looked for only where the plasmon lies under 5 eV.", "At 633 nm, by axis, ε is −9.5 + 12i across c and −15 + 10i along c. Depending on the polarisation, it reflects 66% across c and 77% along c, a contrast of 11 points.", "Between 0.5 and 5 eV, a small sphere of it in water absorbs with its most prominent peak at 2.91 eV, where its cross-section for each volume is 80 μm² per μm³ and ε is −3.3 + 2.5i for the polarisation that absorbs most. The sphere's plasmon needs ε₁ near −3.5 and a small ε₂.", "From 6.01 eV to 6.85 eV, ε₁ is negative for one polarisation and positive for another, and that is the widest of several such stretches. But to count as hyperbolic it has to be larger in size than ε₂ in both, and no such range is 0.05 eV wide. Within that stretch it comes nearest at 6.36 eV, where ε is 0.29 + 3.6i across c and −0.84 + 3.3i along c."]}, "run_times": {"this_property": ["r²SCAN single point with independent-particle optics (10 atoms, 294 k-points, 147-point k-mesh for the optics, 144 bands, k·p interpolation between the k-points): 80 s on 4 vCPUs (AMD EPYC)."]}}